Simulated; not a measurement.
{"formula": "KCuMnSe3", "space_group": "P2_1/m", "property": "magnetic ground state among collinear orders", "method": {"name": "r²SCAN", "program": "dft", "known_error": "On metals of V to Ni other than oxides and halides in our tests, it told rightly whether a magnet has a net moment or is an antiferromagnet in 82 of 96, made strong magnets' net moments 14% too large on average, and gave moments to 13 of 22 that have no magnetic order. Its competing phases and elements may have used any of our builds. Put on one zero, their energies agreed within 0.13 meV per atom in nine of ten, but about one magnetic run in fifty ended in another state."}, "notes": ["The moments are spins alone, and a site's is that within a sphere whose radius is about 0.4 of its atom's shortest bond.", "A label such as Se1 counts that element's sites, in the structure's order.", "The polarisation is averaged over about 0.1 eV.", "Moments that are too large can reverse the polarisation's sign, as they do in iron.", "In our tests r²SCAN made most magnetic metals' net moments too large, a few by over half. A weak moment can be several times too large, and even a large one may not be real.", "Without a U, r²SCAN can turn an insulating sulfide or selenide with moments into a metal, as r²SCAN did GaV₄S₈ in our tests, though most such metals had no gap in HSE06 either."], "caution": "Some of these results are doubtful; see the notes after them.", "values": {"magnetic_order": "ferromagnetic", "kind_of_order_is_decided_in_this_method": true, "net_moment_μB_per_formula_unit": 3.15, "magnetisation_T": 0.26, "site_moments_μB": {"Cu": -0.07, "Mn": 3.56, "Se1": -0.11, "Se2": -0.19, "Se3": -0.07}, "spin_polarisation_at_fermi_level_percent": 73, "list_of_orders": [{"order": "parallel spins", "energy_meV_per_magnetic_atom": 0}, {"order": "spins opposed in none of the Mn–Mn pairs at 3.80 Å, all at 7.09 Å and none at 7.23 Å", "energy_meV_per_magnetic_atom": 3.7}, {"order": "spins opposed in none of the Mn–Mn pairs at 3.80 Å, none at 7.09 Å and half at 7.23 Å", "energy_meV_per_magnetic_atom": 8.8}, {"order": "spins opposed in none of the Mn–Mn pairs at 3.80 Å, none at 7.09 Å and all at 7.23 Å", "energy_meV_per_magnetic_atom": 18.1}]}, "structure": {"cell": {"a": 8.513, "b": 3.793, "c": 9.29, "beta": 111.2}, "sites": [["K", "2e", 0.222, 0.25, 0.261], ["Cu", "2e", 0.0726, 0.25, 0.5946], ["Mn", "2e", 0.6786, 0.25, 0.1494], ["Se", "2e", 0.1277, 0.25, 0.869], ["Se", "2e", 0.5278, 0.25, 0.8603], ["Se", "2e", 0.7673, 0.25, 0.4412]], "relaxed_in": "r²SCAN", "starting_structure": "a calculated one from the Alexandria database"}, "ground_state": {"method": "r²SCAN", "program": "dft", "energy_above_hull_meV_per_atom": 17}, "notes_on_the_results": {"notes": ["By their coarse meshes of k-points, the list's energies can be several meV off.", "This is the lowest state found from ten collinear starts. The list's distances and energies, per Mn, are from rougher runs with fewer k-points, on the structure relaxed from parallel spins. With the two compared states relaxed and with the full k-points, the best other state lies 4.4 meV per Mn higher. The list leaves out further states, from +20 up.", "It isn't a half-metal: the minority spin has a gap of 0.63 eV, but the Fermi level lies 0.29 eV below it."]}}